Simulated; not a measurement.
{"defect": "a vacancy of O", "passivant": "H and F", "place": "1.2 Å into the amorphous Al₂O₃ from interface 1, amorphous InGaZnO₄ under amorphous Al₂O₃", "stack": "amorphous Al₂O₃ on amorphous InGaZnO₄", "series": ["the passivants of one O vacancy (at O101, a vacancy of O) in a stack of amorphous Al₂O₃ on amorphous InGaZnO₄, by the passivant", "H and F at the O vacancy of amorphous Al₂O₃ in a stack of amorphous Al₂O₃ on amorphous InGaZnO₄, by its depth at interface 1, amorphous InGaZnO₄ under amorphous Al₂O₃"], "model": "The clean cell has 270 atoms and is 11.0 × 11.0 Å in the plane. It repeats 14 Å of amorphous InGaZnO₄ and 11 Å of amorphous Al₂O₃, with no vacuum. The periodic stack has 14 Å of amorphous InGaZnO₄ and 11 Å of amorphous Al₂O₃, with two abrupt interfaces and no hydrogen. Both glasses were melted and quenched together, with walls to keep their cations from mixing, on the learned potential NEP89, and then annealed on the learned potential PET-MAD, while a restraint kept the layers from polarising along the normal. This one was chosen from 8 that r²SCAN relaxed, by their energies, gaps, built-in fields and odd coordinations. r²SCAN aged it by keeping whichever of 630 local disturbances lowered it, and relaxed its atoms and its period at a fixed area. The disorder of so small a cell leaves a built-in field of about 0.4 V/nm in the amorphous InGaZnO₄, in r²SCAN. It is one model of many possible local structures.", "method": "Plane-wave PAW DFT in our DFT code, with waves that fade out about a cutoff of 510 eV and end at 561, the one k-point (¼, ¼, ¼) and 0.01 eV of Gaussian smearing. The meta-GGA r²SCAN and the screened hybrid HSE06 each relaxed all the atoms, at a fixed lattice. The learned potential PET-MAD, which knows no charge, relaxed 58 starts of the bare defect and 58 with the passivant, and proposed their forms. Rough neutral single points, and then the relaxed states' orbitals, suggested which charges could be stable with the Fermi level between about 0.1 and 4.2 eV on HSE06's scale below. No charge past ±4 was tried, nor past ±2 in a cell that differs from the clean one only by an O atom or an added H. r²SCAN relaxed the likeliest forms, and any that were built by rule, with the charge +2, +1 or 0 when bare and +2 or 0 with the passivant. In each charge that the bare defect or the passivated one held, it also relaxed any new form among the lowest two that another learned potential found from those forms and 32 or more distortions. For the bare and the passivated defect that search had two rounds, whose starts and forms are counted together, repeats included. The second had more and other distortions, and handed up to twice as many forms to r²SCAN. HSE06 relaxed the lowest of them, and further starts. Each charge's lowest state was then solved again with a free spin and a search for lower electronic states. A charge counts only if it stays at the defect, and its periodic images are removed by this study's own solution of Komsa and Pasquarello's model for layered dielectrics. The single points are only of the charges that HSE06 holds. So small a cell can't show a shallow level. A layer's band edges are calculated apart, in the same functional on a k-mesh, and lined up by the potential at its inner atoms. They are the bulk material's, and lack a thin layer's confinement, though a monolayer's are those of the lone sheet. A crystal's have r²SCAN's shift from spin–orbit coupling, which nothing else has, and a glass's lie in the tails of its bands. No energy has vibrations or temperature.", "known_errors": "Against 10 measured activation energies of H₂'s reaction with dangling bonds and of the H's loss, with zero-point terms, HSE06 was 0.35 eV off on average (16% of their size). That missed our marks, but beat predicting no change between like cases. The others' mean misses were: HISS 0.36 eV (17%), r²SCAN 0.39 eV (18%). At the Si and Ge of a channel, its barriers counted from H₂ in the gas were on average 0.33 eV too low (21%), and its energies to free an H atom 0.48 eV too high (18%). Some of the measured barriers count from H₂ dissolved in the oxide, which could move that first error by 0.1 eV (6%) either way. Those are all in Si, SiGe, SiC or SiO₂, and no other material's, passivant's or step's energy was checked. r²SCAN's anharmonic X–H stretches were on average 2.6% from 12 measured ones, some of them on free surfaces. That failed our check, as it did no better between like cases than predicting no change. Against 10 measured levels of dangling bonds at Si and SiC under SiO₂, HSE06 was 0.58 eV off on average (28% of the gap). That failed our check, as it did no better between like cases than predicting no change. On Si its +1/0 levels were on average 0.31 eV too low (28%), and its 0/−1 levels 0.13 eV too high (12%). On SiC those of a C adatom over a second-layer C, which may not be the measured centre, were 2.01 eV too high (62%). Against 46 measured levels of main-group defects in bulk crystals, placed in the middle of such stacks' channels, HSE06 gave a value for 43, and was 0.13 eV off on average (7% of the gap). That missed our marks, but beat predicting no change between like cases. Against 24 measured levels of transition metals placed likewise, HSE06 was 0.18 eV off on average (13% of the gap). That passed our check. Against 9 measured levels in insulators, which are less surely assigned, HSE06 gave a value for 7, and was 0.54 eV off on average (8% of the insulator's calculated gap), mostly too low. That missed our marks, but beat predicting no change between like cases. Against 36 measured valence offsets at insulators, HSE06 was 0.73 eV off on average (36% of their size), mostly too low. That missed our marks, but beat predicting no change between like cases. HSE06's isotropic hyperfine couplings were a median of 22% from 9 measured ones. That missed our marks, but beat predicting no change between like cases. This stack's HSE06 barrier for holes from amorphous InGaZnO₄ into amorphous Al₂O₃, as a mean over its interfaces, is 1.21 eV (127%) under one laboratory's measurement, and has the opposite sign, so which side's band edge is the higher is probably wrong here. A 4×4 k-mesh moved r²SCAN's formation energies of seven defects by up to 0.03 eV (about 1%) in a stack on Si that is 12 Å wide, and a Si vacancy's by 0.18 eV (about 5%) in one of 11 Å. The search for forms had one round unless the method says two, and it can miss a lower one, above all in a glass. After one round, a harder search put some charge over 0.1 eV lower in r²SCAN in 18 of 70 random defects, by 0.55 eV on average (19% of those formation energies) and up to 1.3. After two, a third round did so in 8 of 50 others, by 0.47 eV on average (23% of those formation energies) and up to 1.0. A state with fewer than two unpaired electrons had our DFT code's light search for lower electronic states, and its standard one lowered none of 180 such states. In 139 defects, VASP's r²SCAN levels on the same structures differed by 0.02 eV on average (0.8% of the first layer's HSE06 gap). In 73 cases drawn at random, a wider search from another seed found a passivated form over 0.1 eV lower in r²SCAN for 21, by up to 3.44 eV (74% of its binding energy). In 69 cases, VASP's r²SCAN binding energy on the same structures differed by 0.03 eV on average (0.5%).", "notes": ["In HSE06 the valence band of amorphous Al₂O₃ reaches into the gap of amorphous InGaZnO₄, to 0.35 eV, so a level or a Fermi level under that lies in that band.", "Bare: In HSE06 these atoms have left their sites in the clean stack, by up to 1.8 Å: in charge +2, +1 and 0, Al178. The energies and levels of such a charge include that rearrangement.", "Bare: In charge +2 the atoms ended in different forms in HSE06 and r²SCAN, so part of their difference is one of structure.", "Bare: In HSE06's charge +2, +1 and 0 the stack has rebonded well beyond the defect, and an atom over 5 Å away has moved by over 1 Å. Its energy and levels include that rearrangement.", "Bare: No vacancy was annealed. An ionic glass can close up around an ionised one, so charge +2 may reach lower forms, which would raise its levels. In two bulk cells of amorphous IGZO, anneals gained 0.5 to 0.9 eV, though much of that may have been the glass's own ageing.", "Bare: The defect may have further levels in its own layer's wider gap, since a charge whose orbital lies in the bands of amorphous InGaZnO₄ can't be kept on it here.", "Bare: At a level outside the gap of amorphous InGaZnO₄, one of the two charges would in time give its carrier to those bands. It stays at the defect here, since this thin cell's gap is wider or its own atoms hold it.", "With the passivant: In HSE06 these atoms have left their sites in the clean stack, by up to 1.6 Å: in charge +2, Al178. The energies and levels of such a charge include that rearrangement.", "With the passivant: In HSE06's charge +2 the stack has rebonded well beyond the defect, and an atom over 5 Å away has moved by over 1 Å. Its energy and levels include that rearrangement.", "With the passivant: Other charges were tried only in r²SCAN, which gave none that HSE06 took up. This cell can't show a shallow level.", "With the passivant: The defect may have further levels in its own layer's wider gap, since a charge whose orbital lies in the bands of amorphous InGaZnO₄ can't be kept on it here.", "Bare: In HSE06's charge +2, +1 and 0 the atoms that have moved or rebonded reach nearly or right across the cell, so that form may need its own periodic images. "], "conventions": "Edges, levels and orbitals count from each functional's own valence edge of amorphous InGaZnO₄, where that layer comes nearest to the bare defect. A built-in field makes that edge vary with depth, which moves any energy that changes the charge. A binding energy is what it takes to remove the passivant, and a reaction energy is negative where passivation gives energy off. An energy at an edge or at mid-gap has the Fermi level there in amorphous InGaZnO₄, and each defect in its lowest held charge. Atoms keep their numbers in the clean stack, added ones follow those, and z runs across the layers. Each near atom is at its periodic image nearest the defect, so a bond may cross the cell's edge. An IAO charge is an atom's charge in our DFT code's intrinsic atomic orbitals.", "band_edges_eV": {"HSE06": {"amorphous InGaZnO₄": {"valence": 0.0, "conduction": 2.62}, "amorphous Al₂O₃": {"valence": 0.35, "conduction": 5.78}}, "HISS": {"amorphous InGaZnO₄": {"valence": 0.0, "conduction": 3.55}, "amorphous Al₂O₃": {"valence": 0.28, "conduction": 6.79}}, "TASK": {"amorphous InGaZnO₄": {"valence": 0.0, "conduction": 2.47}, "amorphous Al₂O₃": {"valence": 0.25, "conduction": 6.36}}, "r²SCAN": {"amorphous InGaZnO₄": {"valence": 0.0, "conduction": 1.51}, "amorphous Al₂O₃": {"valence": 0.32, "conduction": 4.69}}}, "binding_energy_eV": {"against a free H atom and a free F atom": {"with both in charge +2": {"HSE06": 7.03, "HISS": 7.13, "r²SCAN": 7.35}, "at the valence edge": {"HSE06": 7.03, "HISS": 7.13, "r²SCAN": 7.35}, "at mid-gap": {"HSE06": 7.03, "HISS": 7.13, "r²SCAN": 7.35}, "at the conduction edge": {"HSE06": 7.03, "HISS": 7.13, "r²SCAN": 7.35}}}, "reaction_energy_at_mid-gap_eV": {"exchanging atoms with H₂ molecules and F₂ molecules": {"HSE06": -3.99, "HISS": -4.22, "r²SCAN": -4.16}}, "effect on the gap of amorphous InGaZnO₄": {"bare, it has the charge +2 across the gap, as a fixed charge or an ionised donor; with the passivant, it has the charge +2 across the gap, as a fixed charge or an ionised donor": ["HSE06", "HISS", "r²SCAN"]}, "lowest_held_charges_as_the_Fermi_level_rises_through_that_gap": {"bare": {"HSE06": ["+2"], "HISS": ["+2"], "TASK": ["+2", "0"], "r²SCAN": ["+2"]}, "passivated": {"HSE06": ["+2"], "HISS": ["+2"], "r²SCAN": ["+2"]}}, "charge_transition_levels_eV": {"bare": {"+2/+1, which are never the lowest together in HSE06": {"HSE06": 4.08, "HISS": 4.78, "TASK": 3.06, "r²SCAN": 3.09}, "+2/0": {"HSE06": 3.22, "HISS": 3.86, "TASK": 2.36, "r²SCAN": 2.3}, "+1/0, which are never the lowest together in HSE06": {"HSE06": 2.37, "HISS": 2.94, "TASK": 1.67, "r²SCAN": 1.51}}, "passivated": "No deep level was found."}, "agreement_of_the_functionals": {"spread_of_the_binding_energy_at_mid-gap": "0.32 eV, or 5% of HSE06's binding energy", "all_give_the_reaction_with_the_elements_one_sign": true, "all_give_one_effect_on_the_gap": true}, "bare_at_mid-gap_in_HSE06": [{"charge": "+2", "net_spin_moment_mu_B": 0, "atoms": [{"atom": "Al178", "bonds_angstrom": {"O264": 1.693, "O262": 1.743, "O259": 1.784, "O260": 1.801}, "bond_angles_degrees": [96.7, 97.4, 103.1, 113.6, 120.4, 121.5], "iao_charge": 1.33, "iao_charge_in_the_clean_stack": 1.35}, {"atom": "Al164", "bonds_angstrom": {"O137": 1.738, "O240": 1.765, "O215": 1.798, "O202": 1.97}, "bond_angles_degrees": [84.2, 106.4, 108.8, 112.0, 120.4, 124.7], "iao_charge": 1.38, "iao_charge_in_the_clean_stack": 1.37}, {"atom": "Ga11", "bonds_angstrom": {"O193": 1.834, "O106": 1.84, "O264": 1.858, "O216": 1.87}, "bond_angles_degrees": [84.0, 89.2, 111.6, 113.4, 120.7, 141.5], "iao_charge": 1.13, "iao_charge_in_the_clean_stack": 1.11}, {"atom": "Ga12", "bonds_angstrom": {"O74": 1.836, "O83": 1.848, "O268": 1.917, "O119": 1.925}, "bond_angles_degrees": [85.6, 87.9, 97.0, 115.5, 135.5, 139.1], "iao_charge": 1.15, "iao_charge_in_the_clean_stack": 1.11}, {"atom": "O259", "bonds_angstrom": {"Al178": 1.784, "Al168": 1.817, "Al180": 1.858}, "bond_angles_degrees": [96.8, 125.6, 134.0], "iao_charge": -0.89, "iao_charge_in_the_clean_stack": -0.88}, {"atom": "Ga14", "bonds_angstrom": {"O84": 1.841, "O266": 1.9, "O260": 1.919, "O138": 1.99, "O62": 2.28}, "iao_charge": 1.1, "iao_charge_in_the_clean_stack": 1.07}, {"atom": "O264", "bonds_angstrom": {"Al178": 1.693, "Ga11": 1.858, "Zn44": 2.12}, "bond_angles_degrees": [92.8, 111.2, 150.9], "iao_charge": -0.94, "iao_charge_in_the_clean_stack": -0.95}, {"atom": "In25", "bonds_angstrom": {"O106": 2.062, "O225": 2.131, "O117": 2.148, "O229": 2.176, "O134": 2.321}, "iao_charge": 1.3, "iao_charge_in_the_clean_stack": 1.31}], "distances_across_the_defect_angstrom": {"Al178–Ga11": 3.44, "Al164–Ga11": 4.63, "Al178–Al164": 5.71}, "new_bonds_angstrom": {"Ga11–O264": 1.86, "Ga14–O62": 2.28, "Ga14–O266": 1.9, "In25–O134": 2.32, "Zn44–O104": 2.25, "Zn59–O130": 2.07, "O105–Al153": 1.9, "O113–Al149": 1.99, "O122–Al146": 1.8, "O122–Al157": 1.89, "Al164–O202": 1.97, "Al178–O259": 1.78, "Al178–O260": 1.8}, "broken_bonds_angstrom": {"Ga12–O259": 2.57, "Ga14–O264": 3.78, "In25–O122": 3.29, "In38–O241": 3.1, "Zn59–O266": 3.71, "O98–Al154": 2.91, "O113–Al146": 3.79, "O122–Al178": 3.7, "Al157–O260": 3.11}, "largest_move_of_a_host_atom_angstrom": {"within 5 Å": 1.85, "beyond": 1.48}, "included_correction_for_periodic_images_eV": 0.37}], "passivated_in_HSE06": [{"charge": "+2", "net_spin_moment_mu_B": 0, "atoms": [{"atom": "H271", "bonds_angstrom": {"O199": 0.986}, "iao_charge": 0.39}, {"atom": "F272", "bonds_angstrom": {"Al178": 1.822, "Ga11": 1.883}, "bond_angles_degrees": [117.4], "iao_charge": -0.48}, {"atom": "Al178", "bonds_angstrom": {"O259": 1.776, "O264": 1.78, "O262": 1.792, "F272": 1.822, "O260": 1.95}, "iao_charge": 1.32, "iao_charge_in_the_clean_stack": 1.35}, {"atom": "Al164", "bonds_angstrom": {"O137": 1.782, "O215": 1.794, "O240": 1.818, "O216": 1.881}, "bond_angles_degrees": [92.9, 95.1, 104.1, 107.8, 126.7, 133.1], "iao_charge": 1.35, "iao_charge_in_the_clean_stack": 1.37}, {"atom": "Ga11", "bonds_angstrom": {"O193": 1.78, "O106": 1.802, "F272": 1.883, "O216": 1.9}, "bond_angles_degrees": [86.9, 91.4, 107.3, 118.8, 119.7, 125.8], "iao_charge": 1.14, "iao_charge_in_the_clean_stack": 1.11}, {"atom": "Ga3", "bonds_angstrom": {"O268": 1.806, "O266": 1.855, "O138": 1.876, "O103": 1.909}, "bond_angles_degrees": [84.1, 96.8, 112.8, 115.9, 117.7, 125.6], "iao_charge": 1.1, "iao_charge_in_the_clean_stack": 0.99}, {"atom": "O74", "bonds_angstrom": {"Ga12": 1.826, "Zn44": 1.978, "Ga10": 2.009}, "bond_angles_degrees": [90.2, 114.4, 153.6], "iao_charge": -0.9, "iao_charge_in_the_clean_stack": -0.93}, {"atom": "Ga10", "bonds_angstrom": {"O132": 1.883, "O81": 1.94, "O104": 1.943, "O263": 1.962, "O74": 2.009}, "iao_charge": 0.95, "iao_charge_in_the_clean_stack": 0.95}], "distances_across_the_defect_angstrom": {"Al178–Ga11": 3.17, "Al164–Ga11": 3.33, "Al178–Al164": 4.75}, "new_bonds_angstrom": {"Ga1–O265": 2.18, "Ga8–O246": 2.04, "Ga10–O74": 2.01, "Ga11–F272": 1.88, "Ga18–O129": 1.96, "In21–O72": 2.32, "In25–O134": 2.36, "In25–O204": 2.22, "In37–O218": 2.27, "In39–O117": 2.36, "Zn43–O85": 2.07, "Zn44–O104": 1.99, "Zn47–O240": 2.12, "Zn59–O130": 2.24, "O105–Al153": 2.25, "O113–Al149": 1.94, "O122–Al146": 1.8, "O122–Al157": 2.0, "Al164–O216": 1.88, "Al178–O259": 1.78, "Al178–O260": 1.95, "Al178–F272": 1.82, "O199–H271": 0.99}, "broken_bonds_angstrom": {"Ga3–O74": 2.85, "Ga10–O129": 2.87, "Ga12–O259": 2.7, "In22–O65": 3.21, "In25–O122": 3.32, "In35–O91": 2.82, "In37–O100": 2.98, "In39–O72": 3.39, "Zn43–O104": 2.85, "Zn44–O138": 2.58, "Zn47–O226": 2.61, "Zn59–O266": 3.95, "O98–Al154": 2.77, "O113–Al146": 3.72, "O122–Al178": 3.64, "Al150–O199": 2.3, "Al157–O260": 2.97}, "largest_move_of_a_host_atom_angstrom": {"within 5 Å": 1.63, "beyond": 1.31}, "included_correction_for_periodic_images_eV": 0.53, "near_atoms_angstrom": {"F272": [-0.4, -0.14, -0.85], "H271": [0.58, -0.56, 1.57], "O262": [0.21, -2.02, 0.77], "Al178": [-0.3, -1.96, -0.95], "Ga11": [0.42, 0.85, -2.23], "O137": [-1.13, 1.45, 1.63], "O199": [0.98, -0.07, 2.33], "Al164": [-0.92, 2.59, 0.27], "O216": [0.0, 2.48, -1.36], "O264": [0.63, -1.79, -2.45], "Al183": [2.65, 0.36, 1.64], "O122": [2.82, -1.19, 0.76], "O259": [-2.05, -2.25, -0.86], "Al147": [-1.25, -2.44, 1.76], "O106": [2.15, 1.32, -2.08], "Al145": [-0.37, 1.0, 3.27], "Al157": [1.82, -2.89, 1.06], "O193": [-0.43, 0.44, -3.75], "O240": [-2.55, 2.85, -0.48], "O215": [0.18, 3.84, 0.92], "O260": [0.05, -3.87, -1.11], "O233": [-0.83, -2.34, 3.52], "O270": [1.68, -2.91, 2.81], "Al150": [0.94, -1.72, 3.92], "Zn44": [-0.45, -1.49, -4.12], "Ga12": [-3.38, -2.41, -3.21], "O268": [-2.52, -4.01, -2.56], "O74": [-2.21, -2.26, -4.6], "O266": [-0.73, 4.44, -3.52], "O138": [0.15, -4.0, -4.18], "O104": [0.09, -1.74, -6.02], "Ga3": [-1.45, -4.87, -3.74], "Ga10": [-1.74, -2.12, -6.55], "O103": [-2.43, 5.31, -5.16], "O132": [-1.37, -3.91, -7.0], "O81": [-3.63, -2.36, -6.94], "O263": [-1.35, -1.55, -8.39]}}], "hydrogen's_vibrations_in_r²SCAN": {"charge": "+2", "stretches_with_only_that_bond's_atoms_moving_per_cm": [{"bond": "O199–H271", "length_angstrom": 0.991, "with_H": {"harmonic": 3226, "anharmonic_fundamental": 2927}, "with_D": {"harmonic": 2349, "anharmonic_fundamental": 2191}}]}, "higher_forms_with_the_passivant": {"charge +2": {"HSE06": [{"eV_higher": 0.09, "net_spin_moment_mu_B": 0, "new_bonds_angstrom": {"Ga11–F272": 1.9, "Ga18–O129": 2.09, "In21–O72": 2.36, "In25–O134": 2.27, "In25–O204": 2.35, "In37–O218": 2.38, "In39–O117": 2.39, "Zn43–O85": 2.19, "Zn44–O104": 2.01, "Zn59–O130": 2.21, "O105–Al153": 2.03, "O113–Al149": 1.96, "O122–Al146": 1.79, "O122–Al157": 1.92, "O137–H271": 0.97, "Al164–O216": 1.86, "Al178–O259": 1.79, "Al178–O260": 2.01, "Al178–F272": 1.86}, "broken_bonds_angstrom": {"Ga10–O129": 2.77, "Ga12–O259": 2.54, "In22–O65": 3.12, "In25–O122": 3.25, "In37–O100": 2.84, "In38–O104": 2.86, "In39–O72": 3.26, "Zn59–O266": 3.67, "O98–Al154": 2.85, "O113–Al146": 3.73, "O122–Al178": 3.65, "O137–Al184": 2.61, "Al157–O260": 3.1}}], "r²SCAN": [{"eV_higher": 0.16, "net_spin_moment_mu_B": 0, "new_bonds_angstrom": {"Ga10–O74": 2.24, "Ga11–F272": 1.91, "Ga18–O129": 2.06, "In25–O134": 2.28, "In25–O204": 2.34, "In37–O218": 2.41, "In39–O117": 2.41, "Zn43–O85": 2.18, "Zn44–O104": 2.01, "Zn59–O130": 2.2, "O105–Al153": 2.05, "O113–Al149": 1.96, "O122–Al146": 1.79, "O122–Al157": 1.93, "O137–H271": 0.97, "Al164–O216": 1.86, "Al178–O259": 1.78, "Al178–O260": 2.02, "Al178–F272": 1.85}, "broken_bonds_angstrom": {"Ga10–O129": 2.78, "Ga12–O259": 2.6, "In22–O65": 3.02, "In25–O122": 3.24, "In37–O100": 2.67, "In38–O104": 2.79, "In39–O72": 3.23, "Zn59–O266": 3.69, "O98–Al154": 2.86, "O113–Al146": 3.73, "O122–Al178": 3.63, "O137–Al184": 2.57, "Al157–O260": 3.09}}, {"eV_higher": 0.32, "net_spin_moment_mu_B": 0, "new_bonds_angstrom": {"Ga10–O74": 2.25, "Ga11–F272": 1.9, "Ga18–O129": 2.06, "In25–O134": 2.28, "In25–O204": 2.33, "In37–O218": 2.41, "In39–O117": 2.41, "Zn43–O85": 2.18, "Zn44–O104": 2.01, "Zn59–O130": 2.22, "O105–Al153": 2.04, "O113–Al149": 1.95, "O122–Al146": 1.79, "O122–Al157": 1.92, "O137–H271": 0.98, "Al164–O216": 1.84, "Al178–O259": 1.78, "Al178–O260": 2.07, "Al178–F272": 1.84}, "broken_bonds_angstrom": {"Ga10–O129": 2.77, "Ga12–O259": 2.6, "In22–O65": 3.01, "In25–O122": 3.25, "In37–O100": 2.69, "In38–O104": 2.77, "In39–O72": 3.23, "Zn59–O266": 3.69, "O98–Al154": 2.87, "O113–Al146": 3.74, "O122–Al178": 3.61, "O137–Al184": 2.54, "Al157–O260": 3.09}}, {"eV_higher": 0.47, "net_spin_moment_mu_B": 0, "new_bonds_angstrom": {"Ga11–F272": 1.93, "Ga18–O129": 2.08, "In25–O134": 2.29, "In25–O204": 2.31, "In37–O218": 2.41, "In39–O117": 2.38, "Zn43–O85": 2.2, "Zn44–O104": 2.02, "Zn59–O130": 2.22, "O105–Al153": 1.89, "O113–Al149": 1.94, "O122–Al146": 1.8, "O122–Al157": 1.92, "O137–H271": 0.97, "Al164–O202": 1.94, "Al164–O226": 2.14, "Al178–O259": 1.79, "Al178–O260": 2.13, "Al178–F272": 1.83}, "broken_bonds_angstrom": {"Ga10–O129": 2.77, "Ga12–O259": 2.61, "In22–O65": 3.02, "In25–O122": 3.27, "In37–O100": 2.67, "In38–O104": 2.73, "In39–O72": 3.22, "Zn59–O266": 3.72, "O98–Al154": 2.87, "O113–Al146": 3.73, "O122–Al178": 3.62, "O137–Al184": 2.41, "Al157–O260": 3.14}}, {"eV_higher": 0.75, "net_spin_moment_mu_B": 0, "new_bonds_angstrom": {"O82–Al176": 2.21, "O137–H271": 0.97, "Al164–O216": 1.87, "Al164–F272": 1.89, "Al178–F272": 1.78}, "broken_bonds_angstrom": {"O82–Al149": 2.59, "O137–Al184": 2.46, "Al179–O216": 2.83}}, {"eV_higher": 1.11, "net_spin_moment_mu_B": 0, "new_bonds_angstrom": {"Ga11–O264": 1.88, "Ga11–F272": 1.95, "Zn44–O104": 2.11, "O98–Al182": 1.97, "O115–Al178": 1.83, "O137–H271": 0.98, "Al146–O213": 2.18, "Al157–O230": 2.08, "Al164–O216": 2.0, "Al164–F272": 1.79, "Al192–O216": 1.95}, "broken_bonds_angstrom": {"Ga11–O216": 3.01, "Zn44–O264": 3.14, "O98–Al192": 2.33}}, {"eV_higher": 1.14, "net_spin_moment_mu_B": 0, "new_bonds_angstrom": {"Ga11–F272": 2.2, "Zn44–O104": 2.11, "Al164–F272": 2.04, "Al178–F272": 1.81, "O264–H271": 1.02}, "broken_bonds_angstrom": {"Zn44–O264": 3.14}}, {"eV_higher": 1.4, "net_spin_moment_mu_B": 0, "new_bonds_angstrom": {"Ga11–F272": 2.17, "Al164–O216": 1.98, "Al164–F272": 2.02, "Al178–F272": 1.77, "O221–H271": 0.99}, "broken_bonds_angstrom": {"Al179–O216": 2.64, "Al188–O221": 2.34}}]}}, "charges_tried_and_not_held_with_the_passivant": {"r²SCAN": {"0": "an electron lay in the stack's own empty states, wholly or in part"}}, "run_times": ["r²SCAN relaxation in our DFT code, 60 runs (269 to 271 atoms): 71 to 705 s each on 16 vCPUs (AMD EPYC, Intel Xeon, Intel Xeon 6975P-C).", "search of the defect's forms with the learned potential PET-MAD, 4 runs (269 to 271 atoms): 240 to 536 s each on 16 vCPUs (AMD EPYC, Intel Xeon).", "r²SCAN single point with a search for lower states in our DFT code, 9 runs (269 to 271 atoms): 135 to 575 s each on 16 vCPUs (AMD EPYC, Intel Xeon Platinum 8488C).", "r²SCAN rough single points on the proposed forms in our DFT code, 12 runs (269 to 271 atoms): 94 to 602 s each on 16 vCPUs (AMD EPYC, Intel Xeon).", "relaxations with a learned potential, and not DFT, 8 runs (269 to 271 atoms): 10 to 18 s each on one shared H100.", "HSE06 relaxation in our DFT code, 5 runs (269 to 270 atoms): 16 to 31 s each on one H200.", "HSE06 single point with a search for lower states in our DFT code, 3 runs (269 to 270 atoms): 33 to 77 s each on one H200.", "HSE06 single point with a search for lower states in our DFT code (269 atoms): 37 s on one H100.", "HISS single point with a search for lower states in our DFT code, 2 runs (269 to 270 atoms): 60 to 63 s each on one H100.", "HISS single point with a search for lower states in our DFT code, 2 runs (269 atoms): 65 to 70 s each on one H200.", "TASK single point with a search for lower states in our DFT code, 4 runs (269 to 270 atoms): 129 to 219 s each on 16 vCPUs (AMD EPYC, Intel Xeon).", "HSE06 relaxation in our DFT code, 2 runs (271 atoms): 441 to 1,357 s each on 16 vCPUs (AMD EPYC, Intel Xeon).", "HSE06 single point with a search for lower states in our DFT code (271 atoms): 808 s on 32 vCPUs (AMD EPYC).", "HISS single point with a search for lower states in our DFT code (271 atoms): 1,062 s on 32 vCPUs (Intel Xeon).", "r²SCAN displacements of hydrogen in our DFT code (271 atoms): 430 s on 16 vCPUs (AMD EPYC)."]}